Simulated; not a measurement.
{"formula": "CsNaZn3O4", "space_group": "Cm", "property": "electric field gradients and quadrupole couplings", "method": {"name": "r²SCAN", "program": "dft", "known_error": "In our tests on 74 crystals, 83 quadrupole couplings of various elements lay typically 10% from the measured ones, and within 25% four times in five, though small ones can be far off."}, "notes": ["The gradients are for atoms at rest. Vzz is the tensor's principal value of largest size. A coupling is the size of eQVzz/h, for the isotope's tabulated quadrupole moment Q (Stone, IAEA, INDC(NDS)-0833, 2021). A site's number counts its element's sites in the structure's order.", "The remaining notes are on the crystal's structure and ground state.", "The gap of an oxide of Zn, Cd, In or tetravalent Sn in r²SCAN is often half the real one."], "values": {"sites": {"Cs": {"Vzz_1e21_V_per_m2": -5.55, "asymmetry": 0.43, "isotope": "133Cs", "quadrupole_coupling_size_MHz": 0.46, "highest_NQR_line_MHz": 0.097}, "Na": {"Vzz_1e21_V_per_m2": 2.33, "asymmetry": 0.21, "Vzz_axis": "at 82° to its shortest bond (to O)", "isotope": "23Na", "quadrupole_coupling_size_MHz": 5.86, "highest_NQR_line_MHz": 2.95}, "Zn1": {"Vzz_1e21_V_per_m2": 12.7, "asymmetry": 0.07, "isotope": "67Zn", "quadrupole_coupling_size_MHz": 37.6, "highest_NQR_line_MHz": 11.3}, "Zn2": {"Vzz_1e21_V_per_m2": 3.21, "asymmetry": 0.17, "isotope": "67Zn", "quadrupole_coupling_size_MHz": 9.46, "highest_NQR_line_MHz": 2.82}, "Zn3": {"Vzz_1e21_V_per_m2": 6.08, "asymmetry": 0.57, "isotope": "67Zn", "quadrupole_coupling_size_MHz": 18.0, "highest_NQR_line_MHz": 5.1}, "O1": {"Vzz_1e21_V_per_m2": -5.24, "asymmetry": 0.12, "isotope": "17O", "quadrupole_coupling_size_MHz": 3.24, "highest_NQR_line_MHz": 0.97}, "O2": {"Vzz_1e21_V_per_m2": -3.71, "asymmetry": 0.04, "isotope": "17O", "quadrupole_coupling_size_MHz": 2.3, "highest_NQR_line_MHz": 0.688}, "O3": {"Vzz_1e21_V_per_m2": 5.5, "asymmetry": 0.5, "isotope": "17O", "quadrupole_coupling_size_MHz": 3.41, "highest_NQR_line_MHz": 0.978}, "O4": {"Vzz_1e21_V_per_m2": 9.93, "asymmetry": 0.34, "isotope": "17O", "quadrupole_coupling_size_MHz": 6.15, "highest_NQR_line_MHz": 1.81}}}, "structure": {"cell": {"a": 11.921, "b": 3.505, "c": 8.35, "beta": 133}, "sites": [["Cs", "2a", 0, 0, 0], ["Na", "2a", 0.3869, 0, 0.5591], ["Zn", "2a", 0.1965, 0, 0.8356], ["Zn", "2a", 0.6383, 0, 0.4526], ["Zn", "2a", 0.8228, 0, 0.2083], ["O", "2a", 0.2053, 0, 0.6139], ["O", "2a", 0.4071, 0, 0.2081], ["O", "2a", 0.6434, 0, 0.872], ["O", "2a", 0.7517, 0, 0.3561]], "relaxed_in": "r²SCAN", "starting_structure": "a calculated one, made by putting other elements into a structure from the Materials Project or the Crystallography Open Database and relaxing it with the learned potential PET-OMat"}, "ground_state": {"method": "r²SCAN", "program": "dft", "energy_above_hull_meV_per_atom": 20, "magnetic_order": "none"}, "run_times": {"this_property": ["r²SCAN single point with electric field gradients (9 atoms, 375 k-points): 56 s on 4 vCPUs (Intel Xeon)."]}}